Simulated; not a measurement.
{"formula": "Cs4AuIBr2", "space_group": "P2/m", "property": "band gap", "method": {"name": "HSE06, without phonons or spin–orbit coupling, but for the values that name the coupling", "program": "dft", "known_error": "In our tests on 150 semiconductors to which it gave 1 to 4 eV, HSE06 missed the measured gap by 0.3 eV on average, and was up to about 1 eV too narrow in ionic ones."}, "notes": ["The change that spin–orbit coupling makes to the gap is from HSE06 made self-consistent with it.", "Coordinates of k are in the reciprocal axes of the conventional cell."], "structure": {"cell": {"a": 8.965, "b": 5.175, "c": 8.995, "beta": 109.39}, "sites": [["Cs", "2m", 0.2376, 0, 0.738], ["Cs", "2n", 0.2443, 0.5, 0.2561], ["Au", "1a", 0, 0, 0], ["I", "1e", 0.5, 0.5, 0], ["Br", "1f", 0, 0.5, 0.5], ["Br", "1g", 0.5, 0, 0.5]], "relaxed_in": "r²SCAN+rVV10", "starting_structure": "a calculated one from the Alexandria database"}, "values": {"band_gap_eV": 3.91, "gap_type": "indirect", "valence_top_at": "zone-boundary point k = (0, 0.5, 0.5)", "conduction_bottom_at": "zone-boundary point k = (0, 0, 0.5)", "least_direct_gap_eV": 4.01, "least_direct_gap_at": "zone-boundary point k = (0, 0.5, 0.5)", "band_gap_with_spin_orbit_eV": 3.87, "least_direct_gap_with_spin_orbit_eV": 3.95}, "ground_state": {"method": "r²SCAN+rVV10", "program": "dft", "energy_above_hull_meV_per_atom": 66, "band_gap_eV": 3.62, "band_gap_with_spin_orbit_eV": 3.57, "magnetic_order": "none"}, "run_times": {"this_property": ["HSE06 single point with band energies, 2 runs (8 atoms): 14 s (18 k-points, bands at 6 k-points) and 15 s (12 k-points, bands at 2 k-points) on 16 vCPUs (Intel Xeon).", "HSE06+SOC single point with band energies (8 atoms, 12 k-points, bands at 2 k-points): 42 s on 16 vCPUs (Intel Xeon).", "Together these used 19 vCPU-minutes."]}}